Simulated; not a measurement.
{"formula": "MgInGaO4", "space_group": "R3m", "property": "spin–orbit splittings at the band edges", "method": {"name": "r²SCAN with spin–orbit coupling", "program": "dft", "known_error": "In our tests on 11 semiconductors with no atom heavier than tellurium, r²SCAN's split-off energies were typically 5% under the measured ones (in Carrier and Wei, arXiv:cond-mat/0403409), while its gaps are usually too narrow, and its spin splittings have had only one test against measurement (Sakano et al., arXiv:1205.3005)."}, "notes": ["The bands, and so the gap, were made self-consistent with spin–orbit coupling, with no atom moved.", "Coordinates of k are in the reciprocal axes of the conventional cell.", "The remaining notes are on the crystal's structure and ground state.", "The gap in r²SCAN is typically 20 to 30% too narrow, by our tests."], "structure": {"cell": {"a": 3.337, "c": 25.276}, "sites": [["Mg", "3a", 0, 0, 0], ["In", "3a", 0, 0, 0.2136], ["Ga", "3a", 0, 0, 0.4279], ["O", "3a", 0, 0, 0.0917], ["O", "3a", 0, 0, 0.3507], ["O", "3a", 0, 0, 0.504], ["O", "3a", 0, 0, 0.9212]], "relaxed_in": "r²SCAN", "starting_structure": "a calculated one, made by putting other elements into a structure from the Materials Project or the Crystallography Open Database and relaxing it with the learned potential PET-OMat"}, "values": {"r²SCAN_gap_without_the_coupling_eV": 2.76, "r²SCAN_gap_with_the_coupling_eV": 2.76, "valence_top_at": "near k = (0.12, 0.13, 0)", "conduction_bottom_at": "Γ", "valence_spin_splitting_meV": 5, "conduction_spin_splitting_meV": 0, "conduction_spin_splitting_coefficient_α_eV_Å": "under 0.05"}, "ground_state": {"method": "r²SCAN", "program": "dft", "energy_above_hull_meV_per_atom": 30, "magnetic_order": "none"}, "notes_on_the_results": {"notes": ["Without the coupling, neither edge is a threefold level that lies clear of the other bands, so no split-off energy is given.", "Spins at the valence edge: the band's two branches lie 5.2 meV apart. The edge is a valley away from the k-points at which time reversal makes them meet, so it has no linear coefficient.", "Spins at the conduction edge: the band's two branches lie within 1 meV of each other. Near Γ they have no splitting that is linear in k, or one with a coefficient under 0.05 eV Å. The fit gives about 0.016, which is too small to be resolved here."]}, "run_times": {"this_property": ["r²SCAN+SOC single point with band energies (7 atoms, 121 k-points, with a search for the band edges over many further k-points): 11 s on 16 vCPUs (AMD EPYC)."]}}